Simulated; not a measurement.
{"formula": "Zn3(BO3)(PO4)", "space_group": "Cm", "property": "thermal expansion", "method": {"name": "the quasi-harmonic approximation to first order (Grüneisen's relation), by finite displacements in r²SCAN", "program": "The DFT code for the forces and stresses, with our own scripts for the phonons and their sums", "known_error": "In our test of r²SCAN on 31 insulators without moments, mostly simple and all bonded in three dimensions, the mean coefficient near 300 K was typically 9% from the measured one, and nine in ten were within 20%, while the seven whose axes were compared, all uniaxial, were typically 1 × 10⁻⁶/K off along an axis and 4 at worst, which a crystal that expands more may exceed."}, "notes": ["The phonons are frozen waves at 2 special wavevectors, in supercells of up to 96 atoms, with the crystal pulled and pushed by up to 0.8%.", "The modes and the stiffness are kept as at 0 K, so above 300 K a real crystal's coefficient usually rises further than these do.", "The full quasi-harmonic approximation, which lets the crystal soften as it swells and here, as a simplification, takes each frequency as a straight line in the strain, tends to overshoot in insulators.", "The listed modes are at the volume of 0 K, and their Grüneisen parameters are for pressure from all sides. A single mode's is less sure than a group's, above all at a low frequency.", "Left out are defects, melting and other changes of phase, and any anharmonicity beyond the modes' shift with strain.", "A mean coefficient is over the directions, and at one temperature unless a range is named. The bulk moduli are Reuss's bound. Those at 0 and 300 K are the static lattice's at those temperatures' volumes, so they have only the softening that comes from swelling. The modes are grouped by frequency, and their Grüneisen parameters are weighted by heat capacity. Those, the thermal pressures and any compliances are at the volume of 0 K with zero-point motion, and the mean coefficient is the thermal pressure over three times the modulus there.", "Wavevectors q are in the reciprocal axes of the conventional cell.", "The remaining notes are on the crystal's structure and ground state.", "The gap in r²SCAN is typically 20 to 30% too narrow, by our tests."], "values": {"mean_linear_expansion_at_300_K_1e-6_per_K": 6.2, "expansion_by_axis_at_300_K_1e-6_per_K": {"a": 5.0, "b": 10.2, "c": 5.7}, "principal_expansions_at_300_K_1e-6_per_K": [1.8, 6.6, 10.2], "mean_linear_expansion_by_temperature_1e-6_per_K": {"100 K": 2.8, "200 K": 5.1, "300 K": 6.2, "400 K": 6.9, "500 K": 7.3, "700 K": 7.8, "1000 K": 8.1, "1300 K": 8.2}, "mean_linear_expansion_from_300_to_1000_K_1e-6_per_K": 7.5, "fully_quasi_harmonic_expansion_at_300_K_1e-6_per_K": 6.4, "mean_gruneisen_parameter_at_300_K": 0.74, "mean_frequency_by_third_of_the_modes_cm-1": {"lowest": 146, "middle": 361, "highest": 899}, "gruneisen_parameter_by_third_of_the_modes": {"lowest": 0.7, "middle": 0.9, "highest": 0.4}, "part_of_mean_expansion_by_third_of_the_modes_1e-6_per_K": {"lowest": 2.7, "middle": 3.0, "highest": 0.5}, "thermal_pressure_at_300_K_MPa_per_K": 1.9, "zero_point_swelling_percent_of_volume": 0.73, "volume_at_300_K_Å3_per_atom": 11.06, "density_at_300_K_g_per_cm3": 4.38, "static_bulk_modulus_GPa": 103, "bulk_modulus_at_0_K_GPa": 100, "bulk_modulus_at_300_K_GPa": 98, "heat_capacity_at_constant_pressure_at_300_K_J_per_K_mol_atoms": 16.9, "specific_heat_at_300_K_J_per_g_K": 0.58, "calculated_wavevectors": [{"at": "q = (1/2, 1/2, −1/4)", "percent_of_zone": 50.0, "modes_as_cm-1_and_gruneisen_parameter": [[58, 1.1], [69, 1.7], [83, 0.0], [84, 0.2], [96, 0.1], [104, 0.3], [115, 0.3], [118, 0.3], [124, 0.8], [126, 0.8], [133, 0.6], [144, 0.7], [151, 0.8], [160, 0.8], [163, 0.5], [172, 0.54], [176, 0.75], [179, 0.51], [185, 0.39], [196, 0.63], [204, 0.92], [219, 1.07], [221, 0.55], [225, 0.84], [236, 0.9], [243, 0.93], [247, 1.33], [260, 0.96], [265, 0.71], [273, 1.01], [278, 1.27], [284, 1.26], [298, 0.96], [305, 1.13], [322, 1.02], [352, 0.87], [364, 1.1], [369, 1.09], [385, 1.22], [394, 1.24], [430, 1.08], [433, 1.12], [446, 0.7], [452, 0.65], [468, 0.73], [489, 0.3], [538, 0.01], [551, 0.38], [576, 0.47], [588, 0.51], [608, 0.18], [635, 0.4], [640, 0.54], [644, 0.33], [658, 0.53], [662, 0.54], [722, -0.05], [726, -0.03], [929, 0.55], [930, 0.53], [956, 0.41], [981, 0.42], [992, 0.44], [1015, 0.42], [1016, 0.74], [1059, 0.41], [1086, 0.29], [1088, 0.4], [1235, 0.59], [1246, 0.53], [1287, 0.63], [1299, 0.65]]}, {"at": "q = (0, 1, 1/4)", "percent_of_zone": 50.0, "modes_as_cm-1_and_gruneisen_parameter": [[49, 4.1], [76, 0.7], [83, -0.3], [94, -0.7], [96, 0.1], [106, 0.5], [108, 0.3], [111, 0.5], [127, 0.3], [132, 0.3], [133, 1.6], [147, 0.4], [153, 0.4], [158, 0.8], [159, 1.4], [172, 0.84], [177, 0.43], [184, 0.83], [195, 0.8], [198, 0.69], [204, 0.77], [208, 0.57], [224, 1.34], [227, 0.57], [235, 1.46], [241, 0.91], [252, 0.77], [254, 0.67], [260, 0.68], [276, 1.11], [283, 0.81], [283, 1.35], [304, 1.16], [308, 0.93], [314, 1.54], [347, 0.31], [354, 1.31], [368, 1.23], [384, 1.2], [387, 1.29], [432, 1.19], [437, 0.99], [450, 0.63], [452, 0.77], [469, 0.72], [489, 0.27], [538, 0.06], [551, 0.34], [573, 0.42], [589, 0.55], [609, 0.18], [634, 0.54], [637, 0.37], [650, 0.38], [659, 0.51], [661, 0.57], [722, -0.05], [730, -0.01], [929, 0.52], [930, 0.56], [956, 0.41], [983, 0.4], [994, 0.49], [1015, 0.79], [1018, 0.35], [1050, 0.37], [1087, 0.3], [1091, 0.42], [1237, 0.66], [1246, 0.49], [1269, 0.56], [1308, 0.69]]}]}, "measured": ["Measured: density 4.442 g/cm³ (monoclinic, calculated from X-ray cell).", "Measured: volume 10.90 Å³/atom (diffraction)."], "structure": {"cell": {"a": 9.727, "b": 12.738, "c": 4.891, "beta": 119.86}, "sites": [["Zn", "4b", 0, 0.1089, 0], ["Zn", "4b", 0.02, 0.363, 0.9976], ["Zn", "4b", 0.1911, 0.2493, 0.6926], ["B", "4b", 0.3603, 0.287, 0.3623], ["P", "2a", 0.1953, 0, 0.6937], ["P", "2a", 0.6498, 0, 0.6013], ["O", "2a", 0.0482, 0, 0.3604], ["O", "2a", 0.1471, 0, 0.95], ["O", "2a", 0.5678, 0, 0.2373], ["O", "2a", 0.8303, 0, 0.7387], ["O", "4b", 0.0996, 0.4003, 0.7034], ["O", "4b", 0.2087, 0.2825, 0.3156], ["O", "4b", 0.2918, 0.1005, 0.7286], ["O", "4b", 0.3864, 0.2798, 0.1091], ["O", "4b", 0.4886, 0.294, 0.6638]], "relaxed_in": "r²SCAN", "starting_structure": "a measured one from the Crystallography Open Database"}, "ground_state": {"method": "r²SCAN", "program": "dft", "energy_above_hull_meV_per_atom": 5, "magnetic_order": "none"}, "notes_on_the_results": {"notes": ["As a check, a set that samples the zone more coarsely (one special wavevector, in a supercell of 48 atoms) gives a mean coefficient of 5.7 × 10⁻⁶/K and a mean Grüneisen parameter of 0.68, both at 300 K. In one direction the two sets' coefficients differ by up to 1.8 × 10⁻⁶/K. Both sets were chosen by the learned potential PET-MAD, which gives 6.9 × 10⁻⁶/K for the mean coefficient at 300 K, on a structure that the potential relaxed and DFT didn't.", "In the coarser set of wavevectors, the Grüneisen parameters of the groups of modes differ by up to 0.17, and their mean frequencies by up to 1%.", "Modes with a negative Grüneisen parameter cancel 2% of what the rest adds to the mean coefficient. In the coarser set that share is 3%.", "In so low a symmetry the expansion's principal directions needn't be the cell's axes. That of the lowest coefficient lies at 55° to a, 90° to b and 65° to c, and that of the highest at 90° to a, 0° to b and 90° to c. At the rate that holds at 300 K, β changes by +0.23° for each 1000 K.", "In DFT the crystal has no imaginary mode at the wavevectors that were calculated for these numbers, near the volume that zero-point motion gives it. It is stable throughout the zone in the learned potential PET-MAD, on a structure that the potential relaxed and DFT didn't.", "A separate calculation of its harmonic spectrum, by frozen waves, found no imaginary mode at its own wavevectors."]}, "run_times": {"this_property": ["The learned potential PET-OMAD, relaxation, and quasi-harmonic phonons in supercells (24-atom unit cell): 3.1 min on 16 vCPUs (AMD EPYC).", "The learned potential PET-MAD, relaxation, and quasi-harmonic phonons in supercells (24-atom unit cell): 4.0 min on 16 vCPUs (Intel Xeon).", "The learned potential PET-OMat, relaxation, and quasi-harmonic phonons in supercells (24-atom unit cell): 4.2 min on 16 vCPUs (AMD EPYC).", "r²SCAN single point, 1306 runs: from 7 s (24 atoms, 96 k-points) to 89 s (96 atoms, 12 k-points) on 16 vCPUs, summing to 9.5 h.", "Together these used 154 vCPU-hours."]}}